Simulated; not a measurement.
{"formula": "Ti5TaO12", "space_group": "C2/m", "property": "relaxed structure and formation energy", "method": {"name": "r²SCAN+U (U = 1.4 eV on Ti)", "program": "dft", "known_error": "On oxides and halides with a U in our tests, it missed measured formation enthalpies by 0.03 eV per atom and volumes by 1% on average. Its competing phases and elements may have used any of our builds. Put on one zero, their energies agreed within 0.13 meV per atom in nine of ten, but about one magnetic run in fifty ended in another state."}, "notes": ["A learned potential took the relaxation's first steps, and DFT finished it. No distortion of lower symmetry was looked for, except any that an order of spins or orbitals brings, so the crystal may be unstable against one.", "The values with spin–orbit coupling rest on a further run, with no atom moved and the spins started along c. All the others leave it out.", "The hull is built from a list of measured and predicted phases of these elements, in the same method. Most of those were relaxed by a learned potential and then loosely by DFT, which in a few left the potential's cell as it was.", "The energies of the metals with a U, and of O₂, F₂ and Cl₂, each have a shift that is fitted to measured formation enthalpies.", "A label such as Ti1 counts that element's sites, in the structure's order.", "The formation energy is relative to Ti's fitted energy, bcc Ta and O₂'s fitted energy.", "Our list of phases has no other structure of this formula, so none was compared.", "In our tests on six oxides and oxyhalides of Ti or V with one d electron, the gap in r²SCAN with a U was 0.1 to 0.7 eV too narrow in three, but about 0.8 too wide in the three whose measured gaps are only 0.1 to 0.2 eV.", "r²SCAN+U can choose the wrong magnetic order, or give one to a crystal that really has none.", "A U can give moments to a compound with one d electron that really has none, as it does the metal SrVO₃, and VO₂, whose ions really pair."], "caution": "Some of these results are doubtful; see the notes after them.", "structure": {"cell": {"a": 8.862, "b": 6.589, "c": 7.2, "beta": 113.13}, "sites": [["Ti", "2a", 0, 0, 0], ["Ti", "4i", 0.3377, 0, 0.328], ["Ti", "4i", 0.3432, 0, 0.8423], ["Ta", "2c", 0, 0, 0.5], ["O", "4g", 0, 0.2956, 0], ["O", "4i", 0.1025, 0, 0.2969], ["O", "4i", 0.2327, 0, 0.0382], ["O", "4i", 0.4357, 0, 0.6301], ["O", "8j", 0.1645, 0.1989, 0.6646]], "relaxed_in": "r²SCAN+U (U = 1.4 eV on Ti)", "before_relaxation": {"source": "a guess, made by putting other elements into another crystal's structure, and relaxing or resizing it with learned potentials", "space_group": "C2/m", "cell": {"a": 8.837, "b": 6.572, "c": 7.186, "beta": 113.27}, "sites": [["Ti", "2a", 0, 0, 0], ["Ti", "4i", 0.3376, 0, 0.3259], ["Ti", "4i", 0.3398, 0, 0.837], ["Ta", "2c", 0, 0, 0.5], ["O", "4g", 0, 0.3039, 0], ["O", "4i", 0.1022, 0, 0.2964], ["O", "4i", 0.2312, 0, 0.0345], ["O", "4i", 0.4339, 0, 0.6293], ["O", "8j", 0.1672, 0.1974, 0.6672]]}}, "values": {"formation_energy_eV_per_atom": -3.27, "energy_above_hull_meV_per_atom": 10, "band_gap_eV": 0.09, "density_g_per_cm3": 5.26, "volume_Å3_per_atom": 10.74, "magnetic_order": "ferromagnetic", "kind_of_order_is_decided_in_this_method": false, "net_moment_μB_per_formula_unit": 1.0, "formation_energy_with_spin_orbit_eV_per_atom": -3.27, "band_gap_with_spin_orbit_eV": 0.09, "dimensions_of_bonding": 3, "is_polar": false, "nearest_neighbours_Å": {"Ti–O": 1.91, "Ta–O": 1.97}, "neighbours": {"Ti1 and Ti2": "6 O at 1.91 to 2.01 Å [TiO₆ octahedron, angles 81 to 102°]", "Ti3": "6 O at 1.95 to 2.07 Å [TiO₆ octahedron, angles 79 to 97°]", "Ta": "6 O (4 at 1.97 and 2 at 2.00 Å) [TaO₆ octahedron, angles 83 to 97°]", "O1, O3 and O4": "3 Ti at 1.91 to 2.01 Å", "O2": "2 Ti at 1.97 and 2.01 Å and 1 Ta at 2.00 Å", "O5": "1 Ta at 1.97 Å and 2 Ti at 1.98 and 2.07 Å"}, "shortest_distances_of_other_pairs_Å": {"Ti–Ti": 2.81, "Ti–Ta": 3.07}, "lowest_mixture_of_other_formulas": [{"formula": "TiO2", "space_group": "I4_1/amd", "share_of_atoms": 0.667, "formation_energy_eV_per_atom": -3.301, "structure_is_from": "the Materials Project"}, {"formula": "TiTaO4", "space_group": "I4_1md", "share_of_atoms": 0.333, "formation_energy_eV_per_atom": -3.238, "structure_is_from": "the Materials Project"}], "energy_above_that_mixture_meV_per_atom": 10}, "notes_on_the_results": {"notes": ["Another state ties with parallel spins, which are shown by convention.", "Through its 6 O, Ti1 shares edges with 2 Ti, and corners with 6 Ti (Ti–O–Ti 132 to 134°) and 2 Ta. Through its 6 O, Ti2 shares edges with 2 Ti, and corners with 5 Ti (Ti–O–Ti 127 to 134°) and 3 Ta. Through its 6 O, Ti3 shares edges with 1 Ti and 1 Ta, and corners with 8 Ti (Ti–O–Ti 127 to 134°). Through its 6 O, Ta shares edges with 2 Ti, and corners with 8 Ti.", "The TiO₂ in the mixture lies 8 meV per atom below its usual form, which is in space group P4_2/mnm (COD 9001681).", "The relaxed crystal is itself among the listed phases, one built by analogy with a form of Ti₅NbO₁₂.", "The magnetic order is undecided, since the lowest states are too close to rank with confidence.", "The gap depends on the order: in r²SCAN+U and on the same k-points, another state, with opposed spins and no net moment, has a gap that is 0.09 eV wider.", "Occupations of the d shells' natural orbitals, out of 1 for each spin, with U = 1.4 eV on Ti: Ti1, majority 0.32, 0.30, 0.16 × 2, 0.13 and minority 0.29 × 2, 0.16 × 2, 0.13; Ti2, 0.30, 0.29, 0.16 × 2, 0.14 in both spins; Ti3, majority 0.55, 0.26 × 2, 0.14, 0.13 and minority 0.25 × 2, 0.13 × 2, 0.10.", "The electrons with a U may settle in several states, and this is the lowest that a search found in this cell.", "Whether the band gap is direct is left open, since the calculated cell is nearly 3 copies of a smaller one, whose bands it folds together.", "Spin–orbit coupling changes the gap by at most a third, and on average narrows the direct gaps by under a third of the least one, so the bands are taken not to be inverted by it."]}, "run_times": {"relaxation_and_ground_state": ["The learned potential PET-MAD, first guess at the structure, which DFT may not use (18 atoms): 15 s on 4 vCPUs (Intel Xeon).", "r²SCAN+U single point, 5 runs (18 atoms): from 7 s (32 k-points, spin-polarised, light settings) to 23 s (48 k-points, spin-polarised) on 4 vCPUs (AMD EPYC), summing to 64 s.", "r²SCAN+U single point, 20 runs: from 10 s (18 atoms, 144 k-points, spin-polarised, light settings) to 69 s (36 atoms, 240 k-points, spin-polarised) on 16 vCPUs (AMD EPYC), summing to 7.1 min.", "r²SCAN+U search for the lowest filling of the orbitals, 2 runs (18 atoms, 16 k-points, spin-polarised, light settings): 6 to 80 s each on 4 vCPUs (AMD EPYC).", "r²SCAN+U relaxation, 3 runs (18 atoms): from 18 s (243 k-points, 7 steps) to 87 s (243 k-points, spin-polarised, 8 steps) on 16 vCPUs (AMD EPYC), summing to 2.7 min.", "r²SCAN+U relaxation, with its SCF unconverged (18 atoms, 243 k-points, spin-polarised, 2 steps): 5.7 min on 16 vCPUs (AMD EPYC).", "r²SCAN+U relaxation (18 atoms, 243 k-points, spin-polarised, 2 steps): 3.2 min on 32 vCPUs (AMD EPYC).", "r²SCAN+U single point with band energies, 3 runs (18 atoms, spin-polarised): from 11 s (75 k-points, bands at 14 k-points) to 42 s (480 k-points, bands at 184 k-points) on 16 vCPUs (AMD EPYC), summing to 80 s.", "r²SCAN+U+SOC single point with band energies, 2 runs (18 atoms, 75 k-points): 68 s (bands at 14 k-points) and 8.4 min (with a search for the band edges over many further k-points) on 16 vCPUs.", "Together these used 8.9 vCPU-hours."]}}